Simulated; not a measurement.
{"formula": "HfPtGa2", "space_group": "Cmcm", "property": "relaxed structure and formation energy", "method": {"name": "r²SCAN", "program": "dft", "known_error": "On alloys and other crystals with few anions or none in our tests, it missed measured formation enthalpies by 0.05 eV per atom and volumes by 1.5% on average. Its competing phases and elements may have used any of our builds. Put on one zero, their energies agreed within 0.13 meV per atom in nine of ten, but about one magnetic run in fifty ended in another state."}, "notes": ["A learned potential took the relaxation's first steps, and DFT finished it. No distortion of lower symmetry was looked for, except any that an order of spins or orbitals brings, so the crystal may be unstable against one.", "The values with spin–orbit coupling rest on a further run, with no atom moved. All the others leave it out.", "The hull is built from a list of measured and predicted phases of these elements, in the same method. Most of those were relaxed by a learned potential and then loosely by DFT, which in a few left the potential's cell as it was.", "In our tests the cohesive energies of 22 transition metals missed by 0.4 eV per atom on average, and a compound carries its elements' errors in proportion.", "The states at the Fermi level are averaged over about 0.1 eV.", "The formation energy is relative to hcp Hf, fcc Pt and α-Ga.", "Our list of phases has no other structure of this formula, so none was compared."], "structure": {"cell": {"a": 4.217, "b": 9.789, "c": 6.417}, "sites": [["Hf", "4c", 0, 0.0782, 0.25], ["Pt", "4c", 0, 0.7922, 0.25], ["Ga", "8f", 0, 0.3758, 0.0488]], "relaxed_in": "r²SCAN", "before_relaxation": {"source": "a calculated one from the Alexandria database", "space_group": "Cmcm", "cell": {"a": 4.252, "b": 9.859, "c": 6.474}, "sites": [["Hf", "4c", 0, 0.0785, 0.25], ["Pt", "4c", 0, 0.7929, 0.25], ["Ga", "8f", 0, 0.3758, 0.0483]]}}, "values": {"formation_energy_eV_per_atom": -0.769, "energy_above_hull_meV_per_atom": 40, "cohesive_energy_eV_per_atom": 5.2, "band_gap_eV": 0.0, "states_at_fermi_level_per_eV_per_atom": 0.3, "unenhanced_sommerfeld_coefficient_mJ_per_K2_per_mol_of_atoms": 0.72, "density_g_per_cm3": 12.86, "volume_Å3_per_atom": 16.56, "magnetic_order": "none", "formation_energy_with_spin_orbit_eV_per_atom": -0.76, "band_gap_with_spin_orbit_eV": 0.0, "states_at_fermi_level_with_spin_orbit_per_eV_per_atom": 0.3, "dimensions_of_bonding": 3, "is_polar": false, "nearest_neighbours_Å": {"Ga–Ga": 2.51, "Pt–Ga": 2.53, "Hf–Pt": 2.8}, "neighbours": {"Hf": "3 Pt (1 at 2.80 and 2 at 2.97 Å), 10 Ga (4 at 2.89, 4 at 3.17 and 2 at 3.19 Å) and 2 Hf at 3.55 Å [2 more Pt at 3.45 Å]", "Pt": "6 Ga (2 at 2.53 and 4 at 2.60 Å) and 3 Hf (1 at 2.80 and 2 at 2.97 Å)", "Ga": "2 Ga at 2.51 and 2.58 Å, 3 Pt (1 at 2.53 and 2 at 2.60 Å) and 5 Hf (2 at 2.89, 2 at 3.17 and 1 at 3.19 Å)"}, "shortest_distances_of_other_pairs_Å": {"Pt–Pt": 3.93}, "lowest_mixture_of_other_formulas": [{"formula": "HfPtGa", "space_group": "P-62c", "share_of_atoms": 0.562, "formation_energy_eV_per_atom": -1.044, "structure_is_from": "the Materials Project"}, {"formula": "HfGa3", "space_group": "I4/mmm", "share_of_atoms": 0.25, "formation_energy_eV_per_atom": -0.412, "structure_is_from": "the Materials Project"}, {"formula": "PtGa2", "space_group": "Fm-3m", "share_of_atoms": 0.188, "formation_energy_eV_per_atom": -0.63, "structure_is_from": "the Materials Project"}], "energy_above_that_mixture_meV_per_atom": 40}, "notes_on_the_results": {"notes": ["No lower state came from starting with parallel spins."]}, "run_times": {"relaxation_and_ground_state": ["The learned potential PET-MAD, first guess at the structure, which DFT may not use (8 atoms): 9 s on 4 vCPUs (Intel Xeon).", "r²SCAN single point, 5 runs (8 atoms): from 9 s (72 k-points, spin-polarised) to 21 s (750 k-points) on 4 vCPUs (AMD EPYC), summing to 70 s.", "r²SCAN relaxation (8 atoms, 300 k-points, 5 steps): 11 s on 16 vCPUs (AMD EPYC).", "r²SCAN single point with band energies (8 atoms, 320 k-points, bands at 286 k-points): 13 s on 16 vCPUs (AMD EPYC).", "r²SCAN single point with density of states (8 atoms, 162 k-points, 1,296-point k-mesh for the density of states): 11 s on 16 vCPUs (AMD EPYC).", "r²SCAN+SOC single point with density of states (8 atoms, 162 k-points, 1,296-point k-mesh for the density of states): 28 s on 16 vCPUs (AMD EPYC).", "Together these used 22 vCPU-minutes."]}}